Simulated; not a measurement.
{"step": "cyclo[CH(SiI2)CHCHCHCH]* → cyclo[CH(SiI)CHCHCHCH]* + I*", "face": "C54-TiSi₂(131)", "about": "Part of a network of reactions for the thermal atomic layer deposition of TiSi2 on itself. The slab was cut from the crystal at rev-vdW-DF2's lattice (a = 4.805, b = 8.267, c = 8.541 Å), and is 7.5 Å thick, with its lowest 50% of atoms held and Si and Ti outermost. In rev-vdW-DF2 its surface energy is 10% above that of the lowest face that was tried, (111), at chemical potentials midway between those of the film's equilibria with its two neighbouring solids. In rev-vdW-DF2's tests of this slab with Cl, CO and an adatom, a finer k-mesh than the energies' moved an energy of adsorption by up to 0.01 eV (0.8%), a wider cell (where the site was the same) by 0.008 eV (0.5%), and more held layers by 0.01 eV (0.7%), where the percentages are of those energies' mean size. By rev-vdW-DF2's static energies this ending would take up more Si even at the film's Si-poor limit, so a lone fragment here binds to a face that would probably be partly covered. The film is taken to be this form of the crystal, though it may grow in another, or be amorphous.", "method": "Plane-wave PAW DFT in our DFT code. rev-vdW-DF2 made the structures and vibrations, from starts that learned potentials proposed, and r²SCAN+rVV10, optB88-vdW and RPBE are single points on those structures. optB88-vdW is close kin to rev-vdW-DF2, so their agreement shows little, and RPBE has no dispersion, so it binds large fragments too weakly. A star marks what is adsorbed. Each fragment is alone in its cell on a clean face, where a film that grows is crowded and rough. Energies are electronic, with no zero-point energy unless they say so. The slab is Ti24Si48, with its lowest 36 atoms held, in a cell of 1.11 nm² by 25 Å, with a dipole correction. Its k-mesh is 2×2 shifted for structures and 3×3 shifted for energies, which are extrapolated from a Gaussian smearing of 0.2 eV. Each energy had a search for lower electronic states. rev-vdW-DF2's also tested for a magnet, and the other methods have spin only where it found one. Wavenumbers are with the slab held still, so by the reduced mass the stretch of a bond to one of its atoms is too low, by up to about half where that atom is much the lighter. Reactants and products are each at their lowest found, and apart, from runs that aren't among those timed here. Atoms count as bonded within 1.22 times the sum of their covalent radii plus 0.1 Å, and hollows of different stacking aren't told apart.", "search": "The learned potential PET-MAD began 18 scans and 40 guesses with the bonds half made, and refined the lowest, which it also tried at 24 other places. Another learned potential climbed from 32 copies of the lowest tops. DFT tried 2 of the lowest paths, and a lower one may exist. Moves between sites and conformers are taken to be faster than the step. One calculator jumped between all these structures, which is the likely cause of any warning on its trajectory's energy.", "known_errors": ["Against 15 barriers of small molecules on Ru, Rh, Ir and NiAl, derived from measurements (three are those of functionals that match molecular beams, one of them RPBE), the mean absolute error was 0.41 eV (46% of the mean size) in rev-vdW-DF2, 0.50 (55%) in r²SCAN+rVV10, 0.35 (39%) in optB88-vdW and 0.16 (18%) in RPBE. On average rev-vdW-DF2 put the 7 from the gas 0.56 eV (77%) too low, the 5 splittings on the surface 0.29 eV (31%) too low and the 3 recombinations 0.28 eV (22%) too high. In rev-vdW-DF2, 29 differences between them of over 0.2 eV (0.87 on average) were 58% off, and 86% had the right sign. So rev-vdW-DF2 missed our pass mark (0.2 eV and 25%, with differences under 50% off and 85% right in sign). RPBE met it. Trends between faces are barely tested. No measured case had a halogen, a precursor or a large ligand, or was on Mo or a silicide.", "A random 162 steps were searched again on PET-MAD alone, about three times as hard and from another seed. In rev-vdW-DF2 its top was over 0.1 eV lower (about 14% of a typical barrier) in 24, and that much higher in 11. Only 10 of the lower ones were converged saddles that lead to the products, and those were at most 0.5 eV lower.", "As a test of the program alone, VASP made r²SCAN+rVV10 single points on the same structures for 1099 steps of smaller fragments without spin. Its barriers differed from our DFT code's by a mean 0.004 eV (0.6% of their mean size), and by at most 0.03."], "outcome": "The top is a saddle that was converged on DFT's forces, with a negative curvature along its mode. DFT relaxations from its two sides gave the structures before and after it. Those could stop at 0.05 eV/Å, so either may be a shelf and no true minimum.", "top_above_the_reactants_eV": {"r²SCAN+rVV10": 0.21, "optB88-vdW": 0.25, "RPBE": 0.3}, "reaction_energy_eV": {"rev-vdW-DF2": -0.65, "r²SCAN+rVV10": -0.67, "optB88-vdW": -0.63, "RPBE": -0.67, "range": "0.04 eV, 6% of their mean size (0.04 eV without RPBE)", "signs": "agree"}, "rates": {"about": "By transition-state theory, at kT/h over the highest in free energy of the top and the two sides, with no tunnelling, diffusion or count of equivalent paths. Where two fragments meet, a constant is per site, and is to be multiplied by both coverages. The adsorbate's atoms vibrate harmonically on a rigid slab, with imaginary modes and those under 50 cm⁻¹ raised to that, which understates the entropy of what is loosely bound.", "°C": [200, 300, 400], "forward": {"rev-vdW-DF2_zero_point_change_to_the_top_eV": 0.0, "rev-vdW-DF2_prefactor_over_the_top_at_300_°C_per_s": "1.4e+12", "log10_rate_constant_per_s": {"rev-vdW-DF2": [10.1, 10.5, 10.7], "r²SCAN+rVV10": [9.9, 10.3, 10.6], "optB88-vdW": [9.5, 9.9, 10.3], "RPBE": [9.0, 9.5, 9.9], "range": [1.1, 1.0, 0.8], "range_without_RPBE": [0.6, 0.6, 0.4]}}, "backward": {"rev-vdW-DF2_zero_point_change_to_the_top_eV": 0.0, "rev-vdW-DF2_prefactor_over_the_top_at_300_°C_per_s": "1.5e+12", "log10_rate_constant_per_s": {"rev-vdW-DF2": [3.3, 4.8, 5.9], "r²SCAN+rVV10": [2.8, 4.4, 5.6], "optB88-vdW": [2.8, 4.4, 5.6], "RPBE": [1.8, 3.6, 4.9], "range": [1.5, 1.2, 1.0], "range_without_RPBE": [0.5, 0.4, 0.3]}}}, "in_rev-vdW-DF2": {"apart": {"cyclo[CH(SiI2)CHCHCHCH]*": "I to 1 Ti; Si to 1 Si and 1 Ti; C to 1 Si; C to 2 Ti; C to 1 Ti", "I*": "I to 1 Ti", "cyclo[CH(SiI)CHCHCHCH]*": "I to 1 Ti; Si to 2 Si and 2 Ti; C to 1 Ti (×2); C to 2 Ti; C to 1 Si"}, "along_the_path": {"before": {"parting_Si2–I3_Å": 2.93, "bonded": "I to 1 Ti (×2); Si to 2 Si and 2 Ti; C to 1 Si; C to 2 Ti; C to 1 Ti (×2)"}, "top": {"eV_against_the_top_on_the_structures_mesh": 0.0, "parting_Si2–I3_Å": 3.72, "bonded": "I to 1 Ti; Si to 2 Si and 2 Ti; I to 1 Si; C to 1 Si; C to 2 Ti; C to 1 Ti (×2)"}, "after": {"eV_against_the_top_on_the_structures_mesh": -0.48, "parting_Si2–I3_Å": 4.77, "bonded": "I to 1 Ti; Si to 2 Si and 2 Ti; I to 2 Si and 1 Ti; C to 1 Si; C to 2 Ti; C to 1 Ti (×2)"}}, "at_the_top": {"bonds_to_the_slab_Å": {"I1–Ti(s)": [2.82], "Si2–Si(s)": [2.35, 2.59], "Si2–Ti(s)": [2.56, 2.59], "I3–Si(s)": [2.74], "C6–Si(s)": [1.98], "C8–Ti(s)": [2.39, 2.45], "C10–Ti(s)": [2.29], "C12–Ti(s)": [2.64]}, "own_bonds_Å": {"I1–Si2": 2.8, "Si2–C4": 1.93, "C4–C6": 1.57, "C6–C8": 1.53, "C8–C10": 1.45, "C4–C12": 1.5, "C10–C12": 1.38}, "bader_charge_e": -1.83, "bader_charges_e": {"I1": -0.45, "Si2": 0.57, "I3": -0.4, "C4": -0.58, "C6": -0.56, "C8": -0.36, "C10": -0.16, "C12": -0.12}, "work_function_eV": {"clean": 4.38, "with_it": 4.33}, "d_band_centre_of_the_bonded_atoms_when_clean_eV": 1.09, "largest_move_of_a_slab_atom_Å": 0.2, "wavenumbers_cm-1": "34i 33 48 55 91 102 113 138 179 208 264 275 300 316 466 557 637 695 728 767 779 846 869 907 979 984 1014 1051 1073 1141 1200 1232 1321 1453 2900 2944 2967 3066 3119", "structure_Å": "I1 0.00 0.00 2.78; Si2 -0.25 -2.37 1.30; I3 3.33 -2.32 2.31; C4 -1.38 -3.44 2.45; H5 -0.93 -3.45 3.46; C6 -1.43 -4.87 1.80; H7 -0.87 -5.62 2.37; C8 -2.92 -5.17 1.62; H9 -3.28 -6.20 1.80; C10 -3.66 -4.07 2.20; H11 -4.74 -4.05 2.31; C12 -2.82 -3.01 2.50; H13 -3.15 -2.06 2.92; Ti(s) 0.17 -0.19 -0.03; Si(s) -1.44 -2.09 -0.70; Ti(s) 1.27 -3.16 -0.59; Si(s) -0.70 -4.56 -0.01; Si(s) 2.70 -1.19 -0.11; Ti(s) -2.56 -6.33 -0.51; Ti(s) -3.47 -3.51 -0.01"}}, "run_times": ["a search for a fragment's poses with the learned potential PET-MAD (85 atoms): 932 s on 16 vCPUs (Intel Xeon).", "a search for a step's saddles with the learned potential PET-MAD (85 atoms): 1,605 s on 16 vCPUs (Intel Xeon).", "rev-vdW-DF2 search for a saddle and its ends in our DFT code, with the learned potential PET-MAD choosing the steps, 2 runs (85 atoms): 674 to 676 s each on 16 vCPUs (Intel Xeon).", "rev-vdW-DF2 relaxation of a slab in our DFT code (72 atoms): 31 s on 16 vCPUs (AMD EPYC).", "rev-vdW-DF2 single point on a slab in our DFT code, with a search for lower electronic states, 3 runs (72 to 85 atoms): 14 to 344 s each on 16 vCPUs (AMD EPYC).", "r²SCAN+rVV10 single point on a slab in our DFT code, with a search for lower electronic states, 2 runs (72 to 85 atoms): 104 to 135 s each on 16 vCPUs (AMD EPYC).", "optB88-vdW single point on a slab in our DFT code, with a search for lower electronic states, 2 runs (72 to 85 atoms): 31 to 45 s each on 16 vCPUs (AMD EPYC).", "RPBE single point on a slab in our DFT code, with a search for lower electronic states, 2 runs (72 to 85 atoms): 32 to 40 s each on 16 vCPUs (AMD EPYC, Intel Xeon).", "searches for saddles and their ends with a learned potential, and not DFT (85 atoms): 41 s on one shared H100.", "rev-vdW-DF2 force constants of an adsorbate by finite differences in our DFT code, 3 runs (85 atoms): 390 to 812 s each on 16 vCPUs (Intel Xeon)."]}